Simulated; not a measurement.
{"title": "an adsorbed WCl₃ taking Cl from the terrace, and leaving as WCl₄, on W(110) with 4 Cl on the cell's terrace", "sort": "a metal adatom's uptake of a ligand, and its desorption", "process": "chemical etching, by neutral molecules or atoms in a vacuum, with no ions, light or solvent", "equation": "*WCl₃ + *Cl → WCl₄(g)", "notation": "A star marks an atom or group that is bound to the metal, and (g) one molecule in the gas. The adatom is written with every ligand that touches it, whether or not that also touches the terrace.", "surface": "W(110), with one W adatom as *WCl₃, and 4 further Cl on the terrace in each cell (3.5 per nm²). A learned potential relaxed 240 arrangements, and DFT 3 of the lowest that have just those ligands on the adatom, a further Cl near it and a whole terrace. The lowest that kept those ligands and the terrace in DFT began the search for paths. But the energies count from a form that r²SCAN+rVV10 puts about 0.12 eV lower. It came from a later check, which compared the minima that DFT had already met with any new ones that a learned potential proposed and DFT relaxed, with the further Cl at any distance. Another may be lower still.", "series": [{"series": "A metal's adatom takes a ligand from the terrace and desorbs (the element that it takes: Cl; the atoms of that element that it already has: 3; its other ligands, which are O atoms: 0; the atoms of that element on the cell's terrace: 4)", "what_changes": "the metal and its face", "here": "W on W(110)"}, {"series": "A metal's adatom takes a ligand from the terrace and desorbs (the metal and its face: W on W(110); the atoms of that element that it already has: 3; its other ligands, which are O atoms: 0; the atoms of that element on the cell's terrace: 4)", "what_changes": "the element that it takes", "here": "Cl"}, {"series": "A metal's adatom takes a ligand from the terrace and desorbs (the metal and its face: W on W(110); the element that it takes: Cl; its other ligands, which are O atoms: 0; the atoms of that element on the cell's terrace: 4)", "what_changes": "the atoms of that element that it already has", "here": 3}, {"series": "A metal's adatom takes a ligand from the terrace and desorbs (the metal and its face: W on W(110); the element that it takes: Cl; the atoms of that element that it already has: 3; the atoms of that element on the cell's terrace: 4)", "what_changes": "its other ligands, which are O atoms", "here": 0}, {"series": "A metal's adatom takes a ligand from the terrace and desorbs (the metal and its face: W on W(110); the element that it takes: Cl; the atoms of that element that it already has: 3; its other ligands, which are O atoms: 0)", "what_changes": "the atoms of that element on the cell's terrace", "here": 4}], "method": {"slab": "The slab was cut from the bulk crystal, with 4 atomic layers. The lowest 2 are held at the bulk's places. For this record DFT relaxed all but the 32 held atoms of the slab's 72 (W₆₅Cl₇), in a periodic cell of 10.95 by 10.95 Å at 109° (1.13 nm²) that is 22.5 Å high.", "dft": "Plane-wave PAW DFT, with a cutoff of 510 eV (around which the plane waves fade out), a 3×3 mesh of k-points centred on Γ, Gaussian smearing of 0.2 eV and a dipole correction. Each gas is one molecule in a box, at the same cutoff. Structures were converged on r²SCAN+rVV10's own forces, to 0.03 eV/Å unless a doubt says otherwise, by our optimiser, in which a learned potential only chooses the next point. Each energy is then a single point with a search for lower electronic states, magnetic ones included. The values in rev-vdW-DF2 and RPBE are such single points on r²SCAN+rVV10's structures, and not those methods' own minima or saddles. RPBE has no dispersion term, so can put a state that dispersion binds, as it does a large adsorbed molecule, far too high.", "search": "Paths were searched with the potential PET-MAD (PET-MAD-S 1.6, learned from r²SCAN without spin), with D3(BJ) added. From 2 choices of reacting atoms it relaxed 380 poses with the bonds half made, tried to climb from 8 of them to saddles, and drove the bonds from 40 other starts, and found 34 paths, repeats included. The choices were of these sorts: with Cl pulled along the terrace; with Cl pulled off the terrace. 4 of the lowest paths were then tried in DFT. The record gives the lowest, preferring those without side reactions. Each saddle has a negative curvature in DFT, and was followed down on both sides. A lower path, or another reaction altogether, may exist. Beside those counts, a second search from 44 new starts, with another learned potential, offered DFT two further paths. A further search with the first potential set a terrace's Cl down all around the group, and pulled it in from 8 places where it came to rest. That gave no path, or none that looked clearly better, for DFT to follow. The path leaves out a move of over 1 Å on the terrace. So a learned potential tried 265 hops, turns and uptakes, in search of a whole route, with any minima that the terrace's symmetry or an exchange of like atoms relates taken as one. DFT sized 1 route, by a few steps of relaxation at new minima, and across the proposed modes of new saddles.", "zero_point_terms": "They are harmonic, from the vibrations of 10 atoms at and around the reacting bonds, with all the others held.", "warnings": "The optimiser's points go through the program's interface for dynamics, which can warn of a trajectory's energy whenever the search jumps to an unrelated structure. A real change of electronic state at a given structure shows against its single point, and is then listed as a doubt."}, "known_errors": ["This sort of step hasn't been checked against measurements. In a related check of 14 measured bonds of H, O, Cl and I atoms to metals, r²SCAN+rVV10 overbound by a mean 12% (28% in the four with a halogen), where RPBE erred by 5%.", "In 25 such steps whose site and path were searched again, from other seeds and harder, the barrier moved by a mean 0.09 eV (16%). It fell by 0.1 to 0.2 eV in four, and rose by 0.1 to 0.5 eV in six. ", "Energies are electronic ones, extrapolated to no smearing, with no zero-point, thermal or entropy terms and no spin–orbit coupling. They hold for this slab and coverage, and the slab's size wasn't varied for this case.", "The adatom stands for one that a step edge, an ion or earlier etching has supplied, and the cost of making it isn't included. Real metals often etch through a thicker reacted layer, or as dimers and trimers, which weren't calculated."], "doubts": ["The leaving molecule has an open shell, for which semilocal DFT without spin–orbit coupling is less sure. That bears only on the energies to the gas.", "Some of these results are doubtful; see the notes after them."], "reacting_bonds": {"mechanism_searched": "The adatom binds one more Cl, which may also stay bound to the terrace. The path ends at the adsorbed WCl₄, if that has a minimum, and the desorption is then given only as an energy.", "bonds_to_form": ["W65–Cl69"], "bonds_free_to_break_or_stay": ["W63–Cl69", "W59–Cl69", "W58–Cl69"]}, "outcome": "One saddle was found on the path. The step's largest rise is from the surface before the step to the products apart. The barrier counts from before a move of 1.5 Å to the path's start, whose own saddle wasn't located. At the path's end the new ligand is on 1 terrace atom.", "values": [{"quantity": "barrier", "definition": "The energy of the saddle less that of the surface before the step. The path itself starts 0.30 eV above the latter, and no saddle between those two was converged.", "eV": {"r²SCAN+rVV10": 0.79, "rev-vdW-DF2": 0.62, "RPBE": 0.66}, "agreement": "The slab's 2 methods with dispersion span 0.17 eV, or 22% of r²SCAN+rVV10's value.", "zero_point_term_to_add_eV": {"r²SCAN+rVV10": -0.02}}, {"quantity": "reverse barrier", "definition": "The energy of the saddle less that of the path's end.", "eV": {"r²SCAN+rVV10": 0.14, "rev-vdW-DF2": 0.11, "RPBE": 0.17}, "agreement": "The slab's 2 methods with dispersion span 0.03 eV, or 21% of r²SCAN+rVV10's value.", "zero_point_term_to_add_eV": {"r²SCAN+rVV10": -0.02}}, {"quantity": "largest rise", "definition": "Each method's own largest rise from one state to a later one, between the reactants and the products, among the states that it calculated. In r²SCAN+rVV10 it's from the surface before the step to the products apart.", "eV": {"r²SCAN+rVV10": 6.19, "rev-vdW-DF2": 5.95, "RPBE": 3.9}, "agreement": "The slab's 2 methods with dispersion span 0.24 eV, or 4% of r²SCAN+rVV10's value.", "zero_point_term_to_add_eV": {"r²SCAN+rVV10": -0.05}}, {"quantity": "reaction energy", "definition": "The energy of the products apart less that of the surface before the step. It's negative where the step releases energy. The surface after is the lowest of 3 relaxed forms.", "eV": {"r²SCAN+rVV10": 6.19, "rev-vdW-DF2": 5.95, "RPBE": 3.9}, "agreement": "The slab's 2 methods with dispersion agree on the sign, and span 0.24 eV, or 4% of r²SCAN+rVV10's value. RPBE, without dispersion, has the same sign as r²SCAN+rVV10.", "zero_point_term_to_add_eV": {"r²SCAN+rVV10": -0.05}}, {"quantity": "reaction energy before anything leaves", "definition": "The energy of the path's end less that of the surface before the step. The path's end may not be the adsorbed product's lowest form.", "eV": {"r²SCAN+rVV10": 0.65, "rev-vdW-DF2": 0.5, "RPBE": 0.49}, "agreement": "The slab's 2 methods with dispersion agree on the sign, and span 0.15 eV, or 23% of r²SCAN+rVV10's value. RPBE, without dispersion, has the same sign as r²SCAN+rVV10.", "zero_point_term_to_add_eV": {"r²SCAN+rVV10": 0.0}}, {"quantity": "desorption energy of what leaves", "definition": "The energy of the products apart less that of the path's end. It includes the surface's relaxation afterwards, and no barrier to it was searched for. The path's end may not be the adsorbed product's lowest form.", "eV": {"r²SCAN+rVV10": 5.54, "rev-vdW-DF2": 5.45, "RPBE": 3.41}, "agreement": "The slab's 2 methods with dispersion agree on the sign, and span 0.09 eV, or 2% of r²SCAN+rVV10's value. RPBE, without dispersion, has the same sign as r²SCAN+rVV10.", "zero_point_term_to_add_eV": {"r²SCAN+rVV10": -0.05}}], "rate_constants": {"about": "log₁₀ of rates in s⁻¹ over one saddle at one site, by harmonic transition-state theory. Each takes its method's energies, and r²SCAN+rVV10's quantum vibrations of the atoms that the zero-point terms cover, with those under 50 cm⁻¹ raised to that. The spread is that of the methods with dispersion. It isn't the whole error, since tunnelling, other paths, anharmonic motion and the other atoms' entropy are left out. None is given where a barrier is too low for the theory, or from a molecule that the method binds by under 3kT. They haven't been checked against measurements, and aren't rates of growth or etching.", "tables": [{"of": "From the surface before the step over the saddle. The products lie above this saddle, so the whole step can be far slower.", "rates": [{"celsius": 25, "log10_per_second": {"r²SCAN+rVV10": -0.2, "rev-vdW-DF2": 2.7, "RPBE": 1.9}, "spread_in_decades": 2.9}, {"celsius": 250, "log10_per_second": {"r²SCAN+rVV10": 5.5, "rev-vdW-DF2": 7.2, "RPBE": 6.7}, "spread_in_decades": 1.7}, {"celsius": 600, "log10_per_second": {"r²SCAN+rVV10": 8.6, "rev-vdW-DF2": 9.5, "RPBE": 9.3}, "spread_in_decades": 0.9}]}, {"of": "Backwards from the path's end over the saddle.", "rates": [{"celsius": 25, "log10_per_second": {"r²SCAN+rVV10": 10.6, "rev-vdW-DF2": 11.0, "RPBE": 10.0}, "spread_in_decades": 0.4}, {"celsius": 250, "log10_per_second": {"r²SCAN+rVV10": 11.6, "rev-vdW-DF2": 11.8, "RPBE": 11.3}, "spread_in_decades": 0.2}, {"celsius": 600, "log10_per_second": {"r²SCAN+rVV10": 12.1, "rev-vdW-DF2": 12.2, "RPBE": 11.9}, "spread_in_decades": 0.1}]}]}, "notes": ["In the surface after the step the other adsorbed Cl atoms are in the lowest arrangement that was relaxed for this record, so the energies to the gas include their rearranging.", "A separate search found no form of the adsorbed product that lies more than 0.05 eV below the path's end in r²SCAN+rVV10."], "states": {"about": "All of these are r²SCAN+rVV10's, unless a key names another method. An atom's number is its place in the cell, and a bonded neighbour is any atom within about 1.3 times the sum of the covalent radii, which at a saddle can be a mere contact. Energies count from the surface before the step, with any arriving gas far away. An imaginary wavenumber is from DFT's curvature along a direction that the optimiser's model gave, so its size is a lower limit. Atoms' moments are Hirshfeld's. Where a molecule has no bound empty level, its LUMO is a state of its box. A d band's centre is taken from 10 eV below the Fermi level to 5 eV above. The dipole is the whole cell's, and is positive where its positive end is on top.", "in_order": [{"state": "the surface before the step", "is": "a minimum", "energy_eV": 0.0, "lengths_Å": {"W65–Cl69": 5.07, "W63–Cl69": 2.55, "W59–Cl69": 2.49, "W58–Cl69": 2.61}, "bonded_neighbours_Å": {"W58": "Cl71 2.60, Cl69 2.61, 10 W at 2.68 to 3.21", "W59": "Cl69 2.49, 10 W at 2.61 to 3.18", "W63": "Cl69 2.55, 10 W at 2.67 to 3.14", "W65": "Cl66 2.35, Cl68 2.38, Cl67 2.42, W49 2.51, W64 2.73, W61 2.89, W52 2.95", "Cl69": "W59 2.49, W63 2.55, W58 2.61"}, "bader_charges_e": {"W58": 0.23, "W59": 0.17, "W63": 0.18, "W65": 0.87, "Cl69": -0.62}, "work_function_eV": 5.13, "d_band_centres_from_the_fermi_level_eV": {"W58": -0.44, "W59": -0.31, "W63": -0.42, "W65": -0.22}, "dipole_e_Å": -0.03}, {"state": "the path's start", "is": "a minimum", "energy_eV": 0.3, "lengths_Å": {"W65–Cl69": 3.69, "W63–Cl69": 2.47, "W59–Cl69": 2.54, "W58–Cl69": 3.89}, "other_bonds_since_the_reactants": "W60–Cl72 and W64–Cl69 formed, and W51–Cl72 parted"}, {"state": "the saddle", "is": "a saddle", "energy_eV": 0.79, "lengths_Å": {"W65–Cl69": 2.83, "W63–Cl69": 2.61, "W59–Cl69": 3.18, "W58–Cl69": 4.52}, "angles_deg": {"W63–Cl69–W65": 109, "W59–Cl69–W65": 125, "W58–Cl69–W65": 150}, "imaginary_wavenumber_per_cm": 94, "bonded_neighbours_Å": {"W58": "Cl71 2.60, 10 W at 2.65 to 3.16", "W59": "10 W at 2.61 to 3.13", "W63": "Cl69 2.61, 10 W at 2.70 to 3.17", "W65": "Cl66 2.31, Cl68 2.39, Cl67 2.43, Cl69 2.83, W49 2.57, W64 2.76, W52 2.97, W61 3.02", "Cl69": "W64 2.52, W63 2.61, W65 2.83"}, "bader_charges_e": {"W58": 0.11, "W59": 0.05, "W63": 0.17, "W65": 0.96, "Cl69": -0.62}, "work_function_eV": 4.75, "dipole_e_Å": 0.21, "other_bonds_since_the_reactants": "W60–Cl72 and W64–Cl69 formed, and W51–Cl72 parted"}, {"state": "the path's end", "is": "a minimum", "energy_eV": 0.65, "lengths_Å": {"W65–Cl69": 2.43, "W63–Cl69": 3.5, "W59–Cl69": 3.68, "W58–Cl69": 5.36}, "bonded_neighbours_Å": {"W58": "Cl71 2.57, 10 W at 2.66 to 3.17", "W59": "10 W at 2.61 to 3.12", "W63": "10 W at 2.64 to 3.19", "W65": "Cl66 2.29, Cl68 2.42, Cl67 2.42, Cl69 2.43, W49 2.56, W64 2.90, W61 3.04, W52 3.06", "Cl69": "W65 2.43, W64 2.47"}, "bader_charges_e": {"W58": 0.11, "W59": 0.01, "W63": 0.04, "W65": 1.11, "Cl69": -0.58}, "moments_muB": {"cell": 0.31, "W58": 0.0, "W59": 0.0, "W63": 0.0, "W65": 0.31, "Cl69": 0.01}, "work_function_eV": 4.76, "dipole_e_Å": 0.21, "other_bonds_since_the_reactants": "W60–Cl72 and W64–Cl69 formed, and W51–Cl72 parted"}, {"state": "the surface after the step", "is": "a minimum", "bonded_neighbours_Å": {"W58": "10 W at 2.66 to 3.20", "W59": "10 W at 2.66 to 3.17", "W63": "10 W at 2.67 to 3.15"}, "bader_charges_e": {"W58": -0.05, "W59": -0.03, "W63": -0.05}, "work_function_eV": 4.6, "dipole_e_Å": 0.3}, {"state": "the leaving gas", "is": "a molecule of WCl₄", "lengths_Å": {"W65–Cl69": 2.24}, "bonded_neighbours_Å": {"W65": "Cl69 2.24, Cl66 2.24, Cl67 2.24, Cl68 2.24", "Cl69": "W65 2.24"}, "bader_charges_e": {"W65": 1.96, "Cl69": -0.49}, "moments_muB": {"molecule": 2.0, "W65": 1.46, "Cl66": 0.14, "Cl67": 0.14, "Cl68": 0.14}, "homo_lumo_gap_eV": {"r²SCAN+rVV10": 1.93}}]}, "structures": {"about": "Positions in Å of the reacting groups and the atoms that hold them, with the vacuum along +z. The minima and saddles are r²SCAN+rVV10's. The slab is periodic in its plane, so two bonded atoms may be printed a cell apart.", "the path's start": "W49 3.68 5.21 12.65; W52 4.53 2.57 12.75; W58 0.95 -2.62 12.66; W59 0.02 -0.01 12.63; W61 0.93 5.10 12.75; W63 2.73 -0.02 12.65; W64 1.80 2.57 12.70; W65 2.86 4.12 14.72; Cl66 3.58 5.11 16.72; Cl67 0.78 5.24 15.21; Cl68 4.55 2.49 15.22; Cl69 1.42 0.72 14.61", "the saddle": "W49 3.65 5.18 12.66; W52 4.57 2.58 12.72; W58 0.96 -2.61 12.67; W59 0.01 -0.03 12.58; W61 0.93 5.10 12.76; W63 2.71 0.01 12.69; W64 1.77 2.53 12.64; W65 2.87 3.91 14.76; Cl66 3.75 5.52 16.16; Cl67 0.75 4.99 15.25; Cl68 4.76 2.53 15.22; Cl69 1.85 1.27 14.81", "the path's end": "W49 3.66 5.18 12.64; W52 4.54 2.57 12.76; W58 0.96 -2.60 12.68; W59 0.02 -0.04 12.58; W61 0.94 5.12 12.75; W63 2.69 -0.02 12.61; W64 1.78 2.51 12.71; W65 2.91 4.11 14.84; Cl66 3.94 5.64 16.20; Cl67 0.82 5.27 15.24; Cl68 4.74 2.59 15.25; Cl69 1.55 2.13 15.13"}, "notes_on_the_results": {"doubts": ["The single point of the path's end has a force of 0.09 eV/Å, where the run that made its structure had 0.01. That run had no spin, and the single point has moments."]}, "run_times": ["search for an adatom's site with the learned potential PET-MAD and D3(BJ), 2 runs (72 atoms): 371 to 500 s each on 16 vCPUs (AMD EPYC).", "r²SCAN+rVV10 relaxation, with the learned potential PET-MAD choosing the steps, 12 runs (67 to 72 atoms): 85 to 294 s each on 16 vCPUs (AMD EPYC, AMD EPYC 9755, Intel Xeon).", "r²SCAN+rVV10 single point, with a search for lower electronic states, 14 runs (67 to 72 atoms): 654 to 1,293 s each on 16 vCPUs (AMD EPYC, AMD EPYC 9755, Intel Xeon).", "r²SCAN+rVV10 relaxations of a molecule in the DFT code, from several shapes and spins (5 atoms): 630 s on 8 vCPUs (AMD EPYC).", "starts for a second search with the learned potential PET-MAD and D3(BJ), 2 runs (72 atoms): 224 to 242 s each on 8 vCPUs (AMD EPYC).", "searches for saddles and their ends with a learned potential, and not DFT, 7 runs (72 atoms): 9 to 159 s each on one shared H100.", "single points on a second search's paths with the learned potential PET-MAD and D3(BJ), 2 runs (72 atoms): 32 to 80 s each on 4 vCPUs (AMD EPYC, Intel Xeon).", "search for the step's paths with the learned potential PET-MAD and D3(BJ), 2 runs (72 atoms): 684 to 1,641 s each on 16 vCPUs (AMD EPYC, Intel Xeon).", "r²SCAN+rVV10 search for saddles and their ends in the DFT code, with the learned potential PET-MAD choosing the steps (72 atoms): 2,543 s on 16 vCPUs (AMD EPYC).", "relaxations with the learned potential PET-MAD and D3(BJ) (67 atoms): 184 s on 8 vCPUs (Intel Xeon).", "r²SCAN+rVV10 relaxation of a molecule in the DFT code, with the learned potential PET-MAD choosing the steps, 2 runs (5 atoms): 39 to 103 s each on 8 vCPUs (AMD EPYC, Intel Xeon).", "r²SCAN+rVV10 single point of a molecule in the DFT code, with a search for lower electronic states, 2 runs (5 atoms): 51 to 56 s each on 8 vCPUs (Intel Xeon).", "rev-vdW-DF2 single point of a molecule in the DFT code, with a search for lower electronic states (5 atoms): 42 s on 8 vCPUs (Intel Xeon).", "RPBE single point of a molecule in the DFT code, with a search for lower electronic states (5 atoms): 23 s on 8 vCPUs (Intel Xeon).", "rev-vdW-DF2 single point, with a search for lower electronic states, 2 runs (72 atoms): 251 to 500 s each on 16 vCPUs (AMD EPYC, AMD EPYC 9755).", "RPBE single point, with a search for lower electronic states, 2 runs (72 atoms): 470 to 476 s each on 16 vCPUs (AMD EPYC 9755, Intel Xeon).", "rev-vdW-DF2 single points on 3 structures in the DFT code, with a search for lower electronic states (72 atoms): 562 s on 32 vCPUs (Intel Xeon).", "RPBE single points on 3 structures in the DFT code, with a search for lower electronic states (72 atoms): 978 s on 32 vCPUs (Intel Xeon).", "r²SCAN+rVV10 force constants by finite differences in the DFT code, 4 runs (67 to 72 atoms): 923 to 3,005 s each on 16 vCPUs (AMD EPYC, AMD EPYC 9755).", "r²SCAN+rVV10 force constants by finite differences in the DFT code (5 atoms): 320 s on 8 vCPUs (Intel Xeon).", "search for paths from an adatom's other sides with the learned potential PET-MAD and D3(BJ) (72 atoms): 1,775 s on 16 vCPUs (AMD EPYC).", "relaxations with a learned potential, and not DFT (72 atoms): 1 s on one shared H100.", "r²SCAN+rVV10 rough relaxation of a proposed saddle across its mode in the DFT code, with the learned potential PET-MAD choosing the steps, 3 runs (72 atoms): 151 to 219 s each on 16 vCPUs (AMD EPYC 9755, Intel Xeon 6975P-C).", "r²SCAN+rVV10 rough relaxation of a proposed minimum in the DFT code, with the learned potential PET-MAD choosing the steps, 2 runs (72 atoms): 146 to 202 s each on 16 vCPUs (AMD EPYC 9755, Intel Xeon Platinum 8375C)."]}